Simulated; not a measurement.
{"material": "C2/m CoGe(001) on Pnnm NiSb₂(110)", "family": "joints between two conductors", "design": {"substrate": "NiSb2", "film": "CoGe", "fit": 1}, "method": "One abrupt interface between two stoichiometric slabs in vacuum, at 0 K, with the film strained to the substrate. Indices are on the axes of each space group's standard setting. Each crystal was relaxed beforehand in r²SCAN+rVV10 in VASP. The learned potential PET-MAD ranked its faces and endings, and with D3 chose the arrangement, and but for magnetic metals and some other magnets set the film's thinning and inner displacements and each slab's far face, which DFT holds as they are. r²SCAN+rVV10 in our DFT code (PAW, 480 eV, dipole correction) relaxed up to 6 Å on each side of the interface, and the same atoms of each slab alone, for up to three pairs of endings. The values are those of the pair with the highest work of separation less the cost of its two cuts, which is the potential's less what the bare slabs gain in DFT. That pair's bare film is then compared, by its shape, with a table, made once beforehand, of the substrates that this library's calculations relaxed for the same cut of its face. Here the most like of them lies clearly above the lowest in a cell that tiles this one, of those with no more paired anions. So the film is also started from that lowest slab, strained to fit, and relaxed and run in the same way as the search's. It ends 0.32 J/m² lower, so the work of separation, the film's bare levels and the contact potential are that film's.", "check_against_measurements": {"summary": "The works were compared with published values for 30 pairs. The 6 pairs of solid elements, whose values rest on estimated surface energies, were 0.27 J/m² off (root mean square), but the 24 of a metal on a carbide, nitride or boride, mostly measured as liquid drops and then raised by 28% (the median by which the solid metals' calculated surface energies exceed their liquids' measured surface tensions), were 1.3 J/m² too high on average, and their differences hardly beat predicting none (1.15 against 1.26 J/m²). The work functions of 41 faces, nearly all of elements, were 0.31 eV off, and 0.11 eV too low on average. Works between other compounds, and the distance, are unchecked. About a fifth of the library was added after this comparison: most of its magnets, ordered alloys and semimetals, every crystal of over 24 atoms, and those with Pr, Nd or a noble gas.", "properties": {"work of separation": {"bar": "missed, with an error in a change of 1.18 J/m², against a bar of 0.45 and 1.44 for predicting no change", "least_change_taken_as_resolved": "1.45 J/m²"}, "contact potential": {"bar": "missed, with an error in a change of 0.41 eV, against a bar of 0.30 and 0.82 for predicting no change", "least_change_taken_as_resolved": "0.45 eV"}}}, "warnings": ["Nothing tests how far the two crystals would react in time, or whether this interface could be grown. Other faces, endings or oxygen contents can give very different values."], "caution": "Some of these results are doubtful; see the notes after them.", "substrate": {"formula": "NiSb2", "space_group": "Pnnm", "lattice_lengths_A": [5.172, 6.294, 3.848], "face": "(110)", "cells_in_the_ending": 1, "outer_planes_before_relaxing": "Sb, Ni₂ at 0.6 Å, Sb at 1.1 Å, Sb at 2.2 Å", "on_the_relaxed_bare_face": "each element's outermost atom lies at a depth of 0.0 Å for Sb and 0.6 Å for Ni", "bare_work_function_eV": 4.7}, "film": {"formula": "CoGe", "space_group": "C2/m", "lattice_lengths_A": [11.555, 3.704, 4.861], "face": "(001)", "cells_in_the_ending": 1, "outer_planes_before_relaxing": "Co, Ge at 0.9 Å, CoGe at 1.5 Å, Co at 2.4 Å", "on_the_relaxed_bare_face": "each element's outermost atom lies at a depth of 0.0 Å for Co and 0.7 Å for Ge", "note": "The lattice lengths are the unstrained crystal's, and the bare levels the strained film's.", "bare_work_function_eV": 4.16}, "fit": "3 cells of CoGe(001) on 2 of NiSb₂(110), with [130] along [001], in 62.7 Å² and 108 atoms; the film is strained by +2.3% and −4.5% in the plane and +0.8% along its normal", "values": {"work_of_separation_J_per_m2": 2.38, "shortest_distance_across_A": 2.4, "contact_potential_eV": -0.54}, "standard_errors": {}, "definitions": {"work_of_separation_J_per_m2": "The energy to part the interface into two relaxed slabs, with the film still strained.", "shortest_distance_across_A": "The shortest distance between an atom of the substrate and one of the film.", "contact_potential_eV": "The film's work function less the substrate's, on the bare faces that join."}, "search": ["the learned potential PET-MAD, with D3's dispersion, relaxed 126 placings of 9 pairs of endings, and has a work of separation of 2.84 J/m² for this one, against its own bare slabs", "NiSb₂ ends, before relaxing and in one cell of its face, in Sb, Ni₂ at 0.6 Å, Sb at 1.1 Å, Sb at 2.2 Å", "CoGe ends, before relaxing and in one cell of its face, in Co, Ge at 0.9 Å, CoGe at 1.5 Å, Co at 2.4 Å"], "other_endings": ["with NiSb₂ ending in Sb, Sb at 1.1 Å, Ni₂ at 1.7 Å, Sb at 2.2 Å, the search's own cells rank 0.10 J/m² behind in the same DFT, and that pair was taken no further", "with NiSb₂ ending in Sb, Sb at 0.6 Å, Sb at 1.8 Å, Ni₂ at 2.3 Å, the search's own cells rank 0.24 J/m² behind in the same DFT, and that pair was taken no further"], "bonding": "shortest distance across 2.40 Å (Ge–Ni, the film's atom first); contacts within 1.17 times their covalent radii and 0.7 Å of both atoms' shortest: Ge–Ni 3.2 per nm² at 2.40–2.42 Å, Co–Sb 11.2 per nm² at 2.40–3.01 Å, Co–Ni 9.6 per nm² at 2.54–2.75 Å, Ge–Sb 3.2 per nm² at 2.93–3.01 Å", "structure": {"cell_A": [[7.696, 0.0, 0.0], [0.0, 8.147, 0.0], [0.0, 0.0, 38.4]], "symbols": "Sb Sb Sb Ni Ni Sb Sb Sb Sb Ni Ni Sb Sb Sb Sb Ni Ni Sb Sb Sb Sb Ni Ni Sb Sb Sb Sb Ni Ni Sb Sb Sb Sb Ni Ni Sb Ge Ge Co Co Co Ge Ge Co Ge Ge Co Co Co Ge Ge Co Ge Ge Co Co Co Ge Ge Co Ge Ge Co Co Co Ge Ge Co Ge Ge Co Co Co Ge Ge Co Ge Ge Co Co Co Ge Ge Co Ge Ge Co Co Co Ge Ge Co Ge Ge Co Co Co Ge Ge Co Ge Ge Co Co Co Ge Ge Co", "substrate_atoms": 36, "positions_from_the_learned_potential_A": [[7.69, 5.57, 6.59], [0.0, 2.66, 7.21], [1.92, 8.12, 8.11], [7.69, 6.56, 8.88], [1.92, 2.46, 8.91], [1.92, 4.96, 9.3], [0.0, 2.21, 10.5], [0.0, 7.58, 11.14], [1.92, 4.89, 12.26], [7.68, 3.29, 12.87], [1.91, 7.37, 12.8], [1.92, 1.71, 13.35], [7.68, 7.14, 14.49], [7.7, 4.32, 15.28], [1.83, 1.66, 16.24], [0.02, 0.04, 16.92], [1.99, 4.1, 16.71], [2.06, 6.6, 17.18], [3.85, 5.57, 6.59], [3.85, 2.66, 7.21], [5.77, 8.12, 8.11], [3.84, 6.56, 8.88], [5.77, 2.46, 8.91], [5.77, 4.96, 9.3], [3.85, 2.21, 10.5], [3.85, 7.58, 11.14], [5.77, 4.89, 12.26], [3.87, 3.27, 12.84], [5.79, 7.38, 12.8], [5.78, 1.69, 13.51], [3.85, 7.13, 14.37], [3.86, 4.32, 15.14], [5.73, 1.71, 16.5], [3.83, 0.1, 16.59], [5.7, 4.09, 16.92], [5.8, 6.5, 16.87], [5.35, 7.98, 31.81], [4.62, 4.34, 31.16], [2.39, 4.74, 31.01], [4.16, 6.55, 30.45], [3.23, 2.87, 29.41], [6.09, 5.9, 29.33], [2.93, 5.21, 28.73], [4.43, 6.85, 27.94], [3.38, 3.07, 27.02], [5.37, 5.12, 26.56], [3.1, 5.44, 26.34], [4.74, 7.16, 25.5], [3.81, 3.45, 24.67], [6.67, 6.5, 24.45], [3.51, 5.82, 23.95], [5.05, 7.46, 23.13], [3.88, 3.74, 22.18], [5.96, 5.72, 21.69], [3.69, 6.14, 21.57], [5.44, 7.85, 20.79], [4.26, 4.23, 19.86], [2.03, 4.13, 19.1], [4.14, 6.58, 19.3], [5.56, 0.15, 18.43], [0.22, 5.26, 31.81], [7.19, 1.63, 31.16], [4.95, 2.02, 31.01], [6.72, 3.84, 30.45], [5.79, 0.15, 29.41], [0.96, 3.18, 29.33], [5.5, 2.5, 28.73], [7.0, 4.13, 27.94], [5.95, 0.35, 27.02], [0.24, 2.41, 26.56], [5.66, 2.73, 26.34], [7.3, 4.45, 25.5], [6.38, 0.74, 24.67], [1.54, 3.78, 24.45], [6.07, 3.1, 23.95], [7.6, 4.73, 23.06], [6.61, 0.97, 22.32], [0.76, 2.98, 21.66], [6.15, 3.32, 21.51], [0.17, 4.97, 20.57], [7.16, 1.43, 20.01], [4.83, 1.84, 19.9], [6.56, 3.67, 19.1], [0.15, 5.36, 18.09], [2.78, 2.55, 31.81], [2.06, 7.06, 31.16], [7.52, 7.45, 31.01], [1.59, 1.12, 30.45], [0.66, 5.58, 29.41], [3.53, 0.46, 29.33], [0.36, 7.93, 28.73], [1.87, 1.41, 27.94], [0.82, 5.78, 27.02], [2.8, 7.84, 26.56], [0.53, 0.01, 26.34], [2.17, 1.73, 25.5], [1.25, 6.17, 24.67], [4.11, 1.06, 24.45], [0.94, 0.39, 23.95], [2.43, 2.07, 23.06], [1.42, 6.3, 22.17], [3.45, 0.38, 21.79], [1.18, 0.46, 21.54], [2.66, 2.34, 20.58], [1.85, 6.55, 19.73], [7.3, 7.17, 19.57], [1.68, 0.8, 19.14], [3.36, 2.29, 18.13]], "relaxed_positions_A": [[7.69, 5.57, 6.59], [0.0, 2.66, 7.21], [1.92, 8.12, 8.11], [7.69, 6.56, 8.88], [1.92, 2.46, 8.91], [1.92, 4.96, 9.3], [0.0, 2.21, 10.5], [0.0, 7.58, 11.14], [1.92, 4.89, 12.26], [7.68, 3.27, 12.85], [1.91, 7.36, 12.81], [1.93, 1.69, 13.34], [7.67, 7.1, 14.46], [7.74, 4.3, 15.18], [1.82, 1.67, 16.27], [-0.0, 0.01, 16.8], [1.95, 4.13, 16.74], [2.04, 6.64, 17.21], [3.85, 5.57, 6.59], [3.85, 2.66, 7.21], [5.77, 8.12, 8.11], [3.84, 6.56, 8.88], [5.77, 2.46, 8.91], [5.77, 4.96, 9.3], [3.85, 2.21, 10.5], [3.85, 7.58, 11.14], [5.77, 4.89, 12.26], [3.87, 3.27, 12.87], [5.78, 7.36, 12.78], [5.78, 1.67, 13.46], [3.85, 7.1, 14.38], [3.86, 4.31, 15.18], [5.77, 1.71, 16.49], [3.86, 0.12, 16.6], [5.81, 4.11, 16.86], [5.8, 6.5, 16.95], [5.34, 8.02, 31.88], [4.62, 4.39, 31.23], [2.38, 4.78, 31.09], [4.15, 6.6, 30.52], [3.22, 2.91, 29.48], [6.09, 5.94, 29.41], [2.93, 5.26, 28.81], [4.43, 6.89, 28.02], [3.38, 3.11, 27.1], [5.36, 5.17, 26.63], [3.09, 5.49, 26.41], [4.74, 7.21, 25.58], [3.81, 3.5, 24.74], [6.67, 6.54, 24.52], [3.5, 5.86, 24.03], [5.04, 7.49, 23.19], [3.88, 3.79, 22.28], [5.95, 5.74, 21.72], [3.67, 6.19, 21.64], [5.44, 7.89, 20.86], [4.26, 4.25, 19.97], [2.05, 4.16, 19.14], [4.14, 6.58, 19.36], [5.58, 0.19, 18.48], [0.21, 5.31, 31.88], [7.18, 1.67, 31.23], [4.95, 2.07, 31.09], [6.72, 3.88, 30.52], [5.79, 0.2, 29.48], [0.96, 3.22, 29.41], [5.49, 2.54, 28.81], [6.99, 4.18, 28.02], [5.94, 0.4, 27.1], [0.23, 2.45, 26.63], [5.66, 2.77, 26.41], [7.3, 4.49, 25.58], [6.37, 0.78, 24.74], [1.54, 3.82, 24.52], [6.07, 3.15, 24.03], [7.59, 4.77, 23.12], [6.59, 1.02, 22.4], [0.74, 3.01, 21.71], [6.14, 3.35, 21.58], [0.18, 5.01, 20.63], [7.14, 1.49, 20.08], [4.82, 1.86, 19.93], [6.52, 3.71, 19.14], [0.16, 5.36, 18.19], [2.78, 2.59, 31.88], [2.05, 7.1, 31.23], [7.51, 7.5, 31.09], [1.59, 1.16, 30.52], [0.66, 5.63, 29.48], [3.52, 0.51, 29.41], [0.36, 7.97, 28.81], [1.86, 1.46, 28.02], [0.81, 5.83, 27.1], [2.8, 7.88, 26.63], [0.53, 0.06, 26.41], [2.17, 1.78, 25.58], [1.24, 6.21, 24.74], [4.1, 1.11, 24.52], [0.94, 0.43, 24.03], [2.41, 2.11, 23.13], [1.41, 6.36, 22.24], [3.42, 0.41, 21.83], [1.15, 0.51, 21.61], [2.67, 2.4, 20.65], [1.84, 6.6, 19.77], [7.3, 7.22, 19.62], [1.64, 0.88, 19.21], [3.34, 2.29, 18.18]], "largest_force_eV_per_A": 0.03}, "notes_on_the_results": {"warnings": ["Alone, the slab of CoGe has rearranged, moving an atom of Co by 2.8 Å. Its bare levels are that slab's, and the work is measured against it.", "The joined cell is the search's own, and wasn't started again from the lower bare film, so it may not be the lowest. A lower one would have a higher work, and could have another line-up and dipole.", "The comparison with measurements had each search's own bare slabs and joined cell, so it doesn't test a work that is found this way."]}, "run_times": ["structure search with the learned potential PET-MAD and D3 (108 atoms): 467 s on 16 vCPUs (AMD EPYC).", "r²SCAN+rVV10 relaxation of a slab in our DFT code, 7 runs (36 to 108 atoms): 52 to 284 s each on 16 vCPUs (Intel Xeon).", "r²SCAN+rVV10 single point of a slab in our DFT code, 7 runs (36 to 108 atoms): 38 to 342 s each on 16 vCPUs (Intel Xeon).", "r²SCAN+rVV10 relaxation of the film that starts from the table's slab in our DFT code (72 atoms): 219 s on 16 vCPUs (Intel Xeon).", "r²SCAN+rVV10 single point of the film that starts from the table's slab in our DFT code (72 atoms): 97 s on 16 vCPUs (Intel Xeon)."]}